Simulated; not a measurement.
{"formula": "AgGeF6", "space_group": "P-1", "property": "electric field gradients and quadrupole couplings", "method": {"name": "r²SCAN", "program": "dft", "known_error": "In our tests on 74 crystals, none a known magnet or with a U, 83 quadrupole couplings lay typically 10% from the measured ones, but small ones can be far off, and in four salts with nearly degenerate d orbitals Fe's Mössbauer splittings were mostly 1.6 to 3 times too large."}, "notes": ["The gradients are for atoms at rest. Vzz is the tensor's principal value of largest size. A coupling is the size of eQVzz/h, for the isotope's tabulated quadrupole moment Q (Stone, IAEA, INDC(NDS)-0833, 2021). A site's number counts its element's sites in the structure's order.", "The gradients are those of the magnetic state, whose order, uneven filling of the orbitals or slight distortion can give a site a gradient or an asymmetry that the structure's symmetry forbids. Where it makes a site's atoms differ, the largest is given. An NQR line leaves out the hyperfine field of that order, which would split it.", "The remaining notes are on the crystal's structure and ground state.", "r²SCAN can choose the wrong magnetic order, or give one to a crystal that really has none."], "caution": "The crystal's structure or ground state is in some doubt; see the notes after the results.", "values": {"sites": {"Ag": {"Vzz_1e21_V_per_m2": -23.9, "asymmetry": 0.07}, "Ge": {"Vzz_1e21_V_per_m2": -7.86, "asymmetry": 0.06, "Vzz_axis": "towards a neighbouring F", "isotope": "73Ge", "quadrupole_coupling_size_MHz": 37.2, "highest_NQR_line_MHz": 6.21}, "F1": {"Vzz_1e21_V_per_m2": 16.1, "asymmetry": 0.41}, "F2": {"Vzz_1e21_V_per_m2": 15.2, "asymmetry": 0.44}, "F3": {"Vzz_1e21_V_per_m2": 16.1, "asymmetry": 0.1}}}, "structure": {"cell": {"a": 4.942, "b": 5.149, "c": 5.339, "alpha": 65.15, "beta": 89.24, "gamma": 60.14}, "sites": [["Ag", "1a", 0, 0, 0], ["Ge", "1f", 0.5, 0, 0.5], ["F", "2i", 0.1286, 0.1491, 0.2681], ["F", "2i", 0.2654, 0.1597, 0.7273], ["F", "2i", 0.4513, 0.398, 0.2927]], "relaxed_in": "r²SCAN", "starting_structure": "a calculated one, made by putting other elements into a structure from the Materials Project or the Crystallography Open Database and relaxing it with the learned potential PET-OMat"}, "ground_state": {"method": "r²SCAN", "program": "dft", "energy_above_hull_meV_per_atom": 0, "magnetic_order": "antiferromagnetic"}, "notes_on_the_results": {"notes": ["By Löwdin's projections, Ge's p orbital along the axis of Vzz holds 0.46 electrons, and the two across it 0.45 each on average. These counts move charge from anions to cations, so they compare only between sites with like neighbours, and to about 0.03 electron. In our tests an imbalance of under 0.2 electron followed the gradient poorly.", "The remaining notes are on the crystal's structure and ground state.", "Without a U, the gap in r²SCAN of a compound with moments on an open d shell can be several times too narrow."]}, "run_times": {"this_property": ["r²SCAN single point with electric field gradients (16 atoms, 192 k-points, spin-polarised): 29 s on 16 vCPUs (AMD EPYC).", "r²SCAN single point (16 atoms, 192 k-points, spin-polarised): 37 s on 16 vCPUs (AMD EPYC).", "Together these used 18 vCPU-minutes."]}}